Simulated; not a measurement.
{"formula": "Hf2MnPd", "space_group": "Fm-3m", "property": "plasma frequency and Fermi velocity", "method": {"name": "r²SCAN", "program": "The DFT code and BoltzTraP2 26.3.1", "known_error": "In our tests on 28 metals, its plasma frequencies missed the measured ones by 13% in the median and were mostly too high, most of all in the magnets Fe and FeSn, at 1.7 and 2.6 times the measured."}, "notes": ["BoltzTraP2 interpolated the bands from 680 irreducible k-points. The sums over the Fermi surface are at 300 K, without spin–orbit coupling. The plasma frequency is Drude's, unscreened. All electrons are taken to have one mean free path λ, which isn't calculated. Correlations that make electrons heavier are left out."], "structure": {"cell": {"a": 6.452}, "sites": [["Hf", "8c", 0.25, 0.25, 0.25], ["Mn", "4a", 0, 0, 0], ["Pd", "4b", 0.5, 0.5, 0.5]], "relaxed_in": "r²SCAN", "starting_structure": "a calculated one from the Alexandria database"}, "values": {"plasma_frequency_eV": 4.6, "rms_fermi_velocity_1e5_m_per_s": 3.75, "resistivity_times_mean_free_path_1e-16_ohm_m2": 9.21}, "ground_state": {"method": "r²SCAN", "program": "dft", "energy_above_hull_meV_per_atom": 174, "magnetic_order": "none"}, "notes_on_the_results": {"notes": ["On their own k-mesh, these sums have 0.97 states per eV and atom at the Fermi level.", "The remaining notes are on the crystal's structure and ground state.", "Another structure of this formula, one from OQMD in space group P4/mmm, lies 125 meV per atom below the crystal."]}, "run_times": {"this_property": ["r²SCAN single point with band energies, 7 runs (4 atoms, 9×9×9 k-mesh): from 8 s (bands at 47 k-points) to 22 s (bands at 680 k-points) on 4 vCPUs (Intel Xeon), summing to 1.9 min.", "BoltzTraP2, band interpolation and Boltzmann transport, 4 runs (4 atoms, 3 bands): from 4 s (120 irreducible k-points) to 13 s (680 irreducible k-points) on 4 vCPUs (AMD EPYC), summing to 29 s.", "Together these used 9.3 vCPU-minutes."]}}